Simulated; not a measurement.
{"formula": "UHSI", "space_group": "R3m", "property": "refractive index and optical absorption", "method": {"name": "r²SCAN+rVV10 by independent particles, moved to HSE06's gap, without excitons, local fields, phonons or spin–orbit coupling", "program": "dft", "known_error": "In our test on PbTe, whose gap spin–orbit coupling nearly closes, this method falsely made it a solar cell of 28% efficiency."}, "notes": ["Spin–orbit coupling, which is left out, splits a partly filled f shell, and may change the gap and this spectrum markedly.", "The onsets share the error of HSE06's gap. We have no test on such magnets, and in our tests on four magnetic dioxides of actinides HSE06 missed the measured gap by 0.3 eV on average.", "Coordinates of k are in the reciprocal axes of the conventional cell.", "The remaining notes are on the crystal's structure and ground state.", "A partly filled 5f shell has several states in r²SCAN, and a calculation can end in one that is up to 0.1 eV per atom above the lowest, with another gap and another ranking of the magnetic orders.", "The ground state's moments on uranium are the spins alone, without the orbital moments that spin–orbit coupling brings. The real moments on uranium, and their order, may be quite different, or they may vanish.", "r²SCAN puts the filled 5f levels of uranium too high and the empty ones too low, so the real gap may be much wider than r²SCAN's.", "The ground state's two gaps alone don't show whether spin–orbit coupling has inverted the bands.", "With spin–orbit coupling a gap in r²SCAN+rVV10 is usually too narrow, unless the bands are inverted, so it needn't be nearer the real one than the gap without.", "r²SCAN+rVV10 can choose the wrong magnetic order, or give one to a crystal that really has none."], "caution": "Some of these results are doubtful; see the notes after them.", "values": {"refractive_index_at_long_wavelengths": 2.47, "electronic_permittivity": 6.08, "refractive_index_at_589_nm": 2.67, "refractive_index_at_589_nm_by_polarisation": {"across c": 2.79, "along c": 2.4}, "birefringence_at_long_wavelengths": 0.249, "birefringence_at_589_nm": 0.412, "abbe_number": null, "onset_of_direct_absorption_at_1_per_μm_eV": 2.67, "onset_above_band_gap_eV": 0.28, "onset_of_direct_absorption_at_10_per_μm_eV": 2.71, "direct_absorption_at_589_nm_per_μm": 0, "efficiency_of_an_ideal_solar_cell_0.5_μm_thick_by_direct_absorption_percent": 8.2}, "structure": {"cell": {"a": 3.914, "c": 20.967}, "sites": [["U", "3a", 0, 0, 0], ["H", "3a", 0, 0, 0.3422], ["S", "3a", 0, 0, 0.5947], ["I", "3a", 0, 0, 0.7741]], "relaxed_in": "r²SCAN+rVV10", "starting_structure": "a calculated one from the Alexandria database"}, "ground_state": {"method": "r²SCAN+rVV10", "program": "dft", "energy_above_hull_meV_per_atom": 76, "magnetic_order": "ferromagnetic"}, "notes_on_the_results": {"notes": ["Spin–orbit coupling takes much of r²SCAN+rVV10's gap, so this spectrum, which lacks it, may be far from the real one.", "Every transition is moved up by 1.99 eV, which makes the least direct gap 2.67 eV, as in HSE06. The band gap in HSE06 is 2.39 eV, and without phonons nothing is absorbed between the two.", "The transition across r²SCAN+rVV10's least direct gap, at a point near k = (0, 0.21, 0.12), is weak: its Kane energy 2|p|²/m is 0.05 eV, as a mean over polarisations (0.08 across c and 0.01 along c). The first transition at that point whose mean Kane energy is 1 eV or more lies 2.62 eV higher. But absorption is strong just above that gap, so the transition across the least direct gap doesn't describe the edge.", "Some polarisation reaches 1 per μm at 2.67 eV, and at 2.79 eV all of them do, a spread of 0.12 eV. By axis, it is first reached at 2.67 eV across c and 2.76 eV along c.", "Up to 10 eV, the mean ε₂, smoothed by 0.1 eV, has peaks of 5.1 at 3.0 eV and 7.1 at 5.4 eV.", "The mean index rises by 0.3300 from 656 to 486 nm, for an Abbe number of 5.1, which doesn't count, since the crystal absorbs at or near those wavelengths.", "Sunlight (AM1.5G) offers 7.6 mA/cm² above the band gap of 2.39 eV, of which a film 500 nm thick on a mirror, with no reflection at its front, absorbs 4.3 by direct transitions. With only the radiative loss of a perfect absorber with that gap, a film's efficiency would be 8.2%. That is as uncertain as the absorption near the edge.", "The shift exceeds the gap that it corrects, so the strength of the absorption near the edge is uncertain. Where that absorption is strong, the index is uncertain too, even at long wavelengths. In a magnet one shift for all transitions is crude, and those within an ion's own shell, which colour many such crystals, are missing. Its magnetic order, with its orbitals, has less symmetry than the given structure, and so adds to any difference between polarisations. Domains, or warmth, would average that part out. Local fields would lower the index and the absorption most for light polarised perpendicular to its layers. In our tests on four layered semiconductors, that index less the one within the layers was 0.2 to 0.6 too high, so a large birefringence may be half the real one, and a small one many times too small or of the wrong sign. With uranium, spin–orbit coupling could lower the edge by anything from almost nothing to about 1.2 eV, and no value from this spectrum is corrected for that. If p, d or f levels of uranium and I form a band edge, spin–orbit coupling mixes them, which can brighten a weak or forbidden transition, though not one that parity forbids, and can shrink the spread between polarisations. r²SCAN+rVV10 misplaces the f levels of uranium, so the transitions from or to them are unreliable.", "The order of its spins splits polarisations that the given structure makes alike, so the spread of the onsets is unsure, and the birefringence may owe something to that order.", "The remaining notes are on the crystal's structure and ground state.", "A distortion to a lower symmetry strains the crystal by up to 0.4% and shifts atoms by up to 0.02 Å, which is averaged out in the structure that is given."]}, "run_times": {"this_property": ["HSE06 single point with band energies, 2 runs (4 atoms, 81 k-points, bands at 10 k-points, spin-polarised): 5.2 to 5.5 min each on 16 vCPUs.", "PBEsol+U single point, 2 runs (4 atoms, 30 k-points, spin-polarised): 11 to 24 s each on 4 vCPUs (Intel Xeon).", "PBEsol+U search for the lowest filling of the orbitals (4 atoms, 30 k-points, spin-polarised, light settings): 46 s on 4 vCPUs (Intel Xeon).", "r²SCAN+rVV10 single point with independent-particle optics, 2 runs (4 atoms, 400 k-points, spin-polarised): 7.5 min (1 k-point for the optics, 19 empty bands) and 15 min (30 empty bands, k·p interpolation between the k-points) on 4 vCPUs (Intel Xeon).", "Together these used 4.4 vCPU-hours."]}}